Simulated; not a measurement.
{"formula": "BaBiIO6", "space_group": "P312", "property": "refractive index and optical absorption", "method": {"name": "r²SCAN with spin–orbit coupling, by independent particles, with the shift that would give HSE06's gap without the coupling, and without excitons, local fields or phonons", "program": "dft", "known_error": "In our tests it missed 15 measured gaps of compounds of Tl, Pb or Bi by 0.4 eV on average, mostly too low, and eight refractive indices were 4% too high."}, "notes": ["Each transition is smeared by 0.1 eV, which limits how well an onset is placed.", "The remaining notes are on the crystal's structure and ground state.", "With spin–orbit coupling a gap in r²SCAN is usually too narrow, so it needn't be nearer the real one than the gap without."], "values": {"refractive_index_at_long_wavelengths": 1.97, "electronic_permittivity": 3.88, "refractive_index_at_589_nm": 2.03, "refractive_index_at_589_nm_by_polarisation": {"across c": 2.09, "along c": 1.92}, "birefringence_at_long_wavelengths": 0.151, "birefringence_at_589_nm": 0.17, "abbe_number": 20, "onset_of_direct_absorption_at_1_per_μm_eV": 3.86, "onset_above_band_gap_eV": 0.05, "onset_of_direct_absorption_at_10_per_μm_eV": 4.11, "direct_absorption_at_589_nm_per_μm": 0, "efficiency_of_an_ideal_solar_cell_0.5_μm_thick_by_direct_absorption_percent": 0.1}, "structure": {"cell": {"a": 5.776, "c": 5.441}, "sites": [["Ba", "1a", 0, 0, 0], ["Bi", "1d", "1/3", "2/3", 0.5], ["I", "1f", "2/3", "1/3", 0.5], ["O", "6l", 0.4042, 0.0593, 0.6995]], "relaxed_in": "r²SCAN", "starting_structure": "a calculated one from the Alexandria database"}, "ground_state": {"method": "r²SCAN", "program": "dft", "energy_above_hull_meV_per_atom": 32, "magnetic_order": "none"}, "notes_on_the_results": {"notes": ["Every transition is moved up by 0.90 eV, which without the coupling would make the least direct gap 4.09 eV, as in HSE06. The coupling narrows r²SCAN's least direct gap by 0.23 eV, to 2.96 eV, which the shift makes 3.86 eV. It narrows r²SCAN's band gap by 0.23 eV, and the same change turns the 4.03 eV in HSE06 into 3.80 eV.", "The polarisations' onsets lie close together: their spread, from where one reaches 1 per μm to where all do, is 0.07 eV.", "Up to 11 eV, the mean ε₂, smoothed by 0.1 eV, has 5 peaks, of which the lowest in energy and the most prominent are 4.1 at 4.3 eV, 3.0 at 5.4 eV, 3.5 at 6.6 eV and 5.4 at 10.4 eV.", "Without the coupling, by the same functional and shift, absorption would reach 1 per μm at 4.09 eV, which is 0.06 eV above its band gap of 4.03 eV; the spread between polarisations would be 0.25 eV; the index at 589 nm would be 1.99; the Abbe number would be 23.9; a film's efficiency would be 0.0%.", "HSE06's own gap with the coupling is 3.67 eV, where this spectrum takes 3.80.", "The remaining notes are on the crystal's structure and ground state.", "Without spin–orbit coupling, a wide gap in r²SCAN of an oxide of Bi is typically within about 10% of the measured edge of absorption."]}, "run_times": {"this_property": ["r²SCAN single point (9 atoms, 80 k-points): 8 s on 4 vCPUs (Intel Xeon).", "HSE06 single point with band energies (9 atoms, 4×4×4 k-mesh, bands at 2 k-points): 40 s on 16 vCPUs (Intel Xeon).", "r²SCAN+SOC single point with band energies (9 atoms, 80 k-points, with a search for the band edges over many further k-points): 15 s on 16 vCPUs (Intel Xeon).", "r²SCAN+SOC single point with independent-particle optics (9 atoms, 96 k-points, 12,000-point k-mesh for the optics, 152 bands): 17 min on 16 vCPUs (Intel Xeon).", "r²SCAN single point with independent-particle optics (9 atoms, 96 k-points, 12,000-point k-mesh for the optics, 76 bands): 4.3 min on 16 vCPUs (Intel Xeon).", "r²SCAN single point with independent-particle optics (9 atoms, 5×5×5 k-mesh, 76 bands, k·p interpolation between the k-points): 37 s on 4 vCPUs (Intel Xeon).", "Together these used 6.1 vCPU-hours."]}}